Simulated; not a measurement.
{"film": "amorphous In–Ga–Zn oxide (In:Ga:Zn = 2:1:2)", "defect": "one H in an oxygen vacancy", "method": "Plane-wave PAW DFT in VASP 6.6.1, with the potentials In_d, Ga_d_GW, Zn, O and H, at 450 eV, in a periodic amorphous cell of about 72 metal atoms, made self-consistent at the one k-point (¼, ¼, ¼). Each run begins with a rough one in PBEsol, which in a charged cell gives a BRMIX warning, as it starts from neutral atoms. Every run is a single point at a structure that r²SCAN relaxed in our DFT code, in a cell that a learned potential had quenched. A defect's structure is a minimum from a search about one site. It needn't be the lowest there, nor its charge the stable one. The cell has one defect for about 100 O, and a uniform background cancels any charge. Its O are matched to the perfect film's by the least movement, which also names any vacant site, and a distance from the defect is from the nearest of that site and its H. r²SCAN and LAK are meta-GGAs, and HSE06 is a screened hybrid. A shift is a core electron's binding energy, as XPS sees it, less its element's mean in the perfect cell. An initial-state shift has no hole, and is that of the depth of r²SCAN's 1s level, for the metals too. A shift with the hole comes from the cost in total energy of taking an electron from one atom's O 1s, In 3d, Ga 2p or Zn 2p shell and out of the cell, while the valence electrons relax, without spin, and the atoms and the other core electrons are held. That cost less the 1s level's depth is set against its mean over eight O, or two atoms of that metal, drawn at random from the perfect cell, and the difference is added to the initial-state shift. A defect's cell is aligned with the perfect one on the levels of the half of the atoms that lie furthest from the defect. The atoms described are any hydroxyl's O, the nearest metal to any H on metal and, where electrons are trapped, the nearby metal or pair of metals whose spheres gain most s electrons in r²SCAN. Beside an H, those must also match the metals that hold the electrons in our DFT code. If that leaves no O or no metal, the most changed one is added, which is that within 4 Å whose 1s level the defect moves most, up or down. In, Ga and Zn count as bonded to O within 2.65, 2.35 and 2.5 Å, and to H within 2.45, 2.2 and 2.25, and H to O within 1.3.", "film's_making": "The film is modelled by 7 cubic, periodic and stoichiometric cells of 161 atoms, with no surface and no hydrogen of their own. A learned potential cooled each from a melt, at 10 K/ps from 1,900 to 700 K, at no pressure. 1 more of this film's cells was dropped for beginning to crystallise. r²SCAN relaxed the cells to zero pressure, though a cube keeps a shear stress of about 1 GPa, and aged them: it put a vacancy (neutral, and +2) or a proton at each O, or a hydride beside each metal atom, relaxed, undid that and relaxed again, and kept any form that was over 0.04 eV lower with no O–O or metal–metal bond. A wider search can still find lower ones. A sputtered or ALD film isn't made so, and its structure may differ.", "known_errors": "An initial-state shift can have the wrong sign beside a defect: in our first 450 or so defects, r²SCAN's hole added 0.4 to 1.0 eV at a hydroxyl, and took 0.3 to 1.0 eV from a metal with trapped electrons, 0.2 ± 0.1 from a hydride's metal and 0.1 ± 0.2 from an O beside a vacancy. Beside a charged defect that was alone, with no free carriers, the shifts would be roughly 0.2 eV higher for each positive charge and lower for each negative one, which can be 100% of them, and that isn't added. The few drawn atoms leave the zero of the shifts with a hole unsure by about 0.04 eV, or 8% of a shift of 0.5 eV. In five defects' cells, a cutoff of 600 eV or four k-points moved r²SCAN's shifts by at most 0.01 eV, or 2% of their mean size. Between gases, such shifts were within about 5% of those of PySCF with all electrons, though each metal had only two or three gases. No larger cell was tried, and no second code has repeated a film.", "lab_check": "Against hydroxyls' measured O 1s shifts in eight crystalline hydroxides and oxyhydroxides, r²SCAN's were 14% (0.16 eV) off on average, mostly too small, which passes our bar of 25%. LAK's and HSE06's were 12% off. In amorphous InGaZnO₄, ZnGa₂O₄ and ZnAl₂O₄, seven separations of O 1s from a metal's line, less the same in that metal's own oxide, were 92% (0.23 eV) off in r²SCAN, which misses that bar, though the sources themselves scatter by 0.1 to 0.3 eV. The shifts of metal–metal bonds in GaSe and InSe had the right sign and were 33% too small, but are too few for a test. No shift at a vacancy or a hydride was checked.", "series": "XPS shifts: single H atoms in oxygen vacancies in amorphous In–Ga–Zn oxide (In:Ga:Zn = 2:1:2)", "cell": {"name": "cell 2, site 97", "atoms_with_no_defect": "In28 Ga14 Zn28 O91", "side_Å": 12.71, "film's_density_g/cm³": 6.03}, "charge": "+1", "hydrogen_is": "H on metal", "metals_about_the_vacant_site_in_the_perfect_film": "InGaZn", "atoms_within_4_Å_of_the_defect_or_described_below,_by_their_numbers_in_this_cell,_xyz_in_Å": "the vacant site: 0.00 0.16 -0.10; H 160: 0.00 0.00 0.00; Ga 32: 0.91 -1.27 0.61; Zn 51: -1.41 0.77 1.09; In 14: -0.39 1.92 -1.32; O 106: -0.14 1.81 2.07; O 73: 0.10 -1.21 2.51; O 80: -1.69 -2.11 -0.76; O 75: 1.69 1.56 -1.90; O 155: 2.25 -1.35 -1.13; O 97: 2.48 -0.57 1.44; O 124: -2.33 2.03 -0.11; O 133: -1.73 0.79 -2.46; O 83: 0.66 -3.10 0.56; O 70: -2.72 -0.47 1.68; O 122: 0.48 3.54 -0.31; In 1: -1.97 -1.25 -2.57; Ga 29: 2.37 -0.05 -2.72; In 12: 0.98 0.49 3.42; O 152: 0.74 -0.85 -3.52; In 19: 1.34 3.18 1.57; Zn 58: -1.74 -1.49 3.05; Zn 53: -3.56 -1.43 0.08; Zn 66: -3.56 1.31 -1.52", "atoms": [{"line": "O 1s of atom 124", "is": "the most changed O within 4 Å", "neighbours_(and_how_many_O_each_metal_has)": "Zn at 1.97 Å (3 O), Zn at 2.00 Å (4 O), Zn at 2.00 Å (5 O), In at 2.29 Å (5 O)", "from_the_defect_Å": 2.99, "in_the_perfect_film": "Zn at 1.95 Å (5 O), Zn at 1.96 Å (4 O), Zn at 1.99 Å (4 O), In at 2.40 Å (6 O)", "moved_from_there_Å": 0.06, "initial-state_shift_in_r²SCAN_eV": 0.08, "of_which_the_change_from_the_perfect_film_eV": 0.49, "shift_with_the_hole_eV": {"r²SCAN": -0.07, "LAK": -0.08, "HSE06": -0.09}}, {"line": "Ga 2p of atom 32", "is": "the nearest metal to an H on metal", "neighbours": "O at 1.84, 1.91, 2.07 and 2.20 Å; H at 1.68 Å; nearest metal Zn at 2.91 Å", "from_the_defect_Å": 1.68, "in_the_perfect_film": "O at 1.80, 1.85, 1.92, 2.15 and 2.20 Å; nearest metal Zn at 2.94 Å", "moved_from_there_Å": 0.11, "initial-state_shift_in_r²SCAN_eV": 0.53, "of_which_the_change_from_the_perfect_film_eV": 0.57, "shift_with_the_hole_eV": {"r²SCAN": 0.28, "LAK": 0.32, "HSE06": 0.31}}], "other_atoms_within_4_Å": {"columns": "the atom (and its neighbours), its distance from the defect in Å, its initial-state shift in r²SCAN, and the change in that from the perfect film, in eV", "rows": ["Zn 51 (3 O and 1 H, was 4 O) 1.94 0.75 1.08", "In 14 (5 O and 1 H, was 6 O) 2.18 0.15 0.65", "O 106 (In3Zn) 2.73 0.30 0.25", "O 73 (InGaZn2) 2.79 0.16 0.11", "O 80 (In2Zn) 2.81 -0.74 0.15", "O 75 (In2Ga, was In3Ga) 2.84 0.26 0.10", "O 155 (InGa3) 2.86 0.48 0.09", "O 97 (InGa2) 2.92 0.27 0.12", "O 133 (In2Zn2) 2.99 0.00 0.27", "O 83 (InGaZn) 3.21 -0.23 0.10", "O 70 (GaZn3) 3.23 0.18 0.12", "O 122 (In2Ga) 3.42 -0.25 0.21", "In 1 (4 O) 3.46 0.00 0.07", "Ga 29 (5 O) 3.55 0.20 -0.01", "In 12 (5 O) 3.59 0.43 0.00", "O 152 (Ga2Zn) 3.65 0.20 0.03", "In 19 (5 O) 3.70 0.29 0.09", "Zn 58 (4 O) 3.81 0.14 0.03", "Zn 53 (5 O) 3.84 -0.55 0.06", "Zn 66 (4 O) 4.00 0.35 0.24"]}, "initial-state_shifts_in_r²SCAN_of_the_cell's_90_O": {"mean_change_from_the_perfect_film_of_the_12_within_4_Å_eV": 0.17, "greatest_eV": {"here": 0.93, "at_the_same_sites_in_the_perfect_film": 0.9}, "number_over_+0.8_eV": {"here": 1, "at_the_same_sites_in_the_perfect_film": 1}}, "rough_addition_to_the_shifts_beside_the_defect_if_it_were_alone,_with_no_background_or_free_carriers,_as_a_point_charge_in_the_film's_calculated_static_permittivity_eV": 0.2, "mean_seconds_for_one_hole_on_16_vCPUs,_with_the_last_two_starting_from_r²SCAN's_orbitals": {"the start in PBEsol": 213, "r²SCAN": 371, "LAK": 573, "HSE06": 2520}, "run_times": ["r²SCAN ground state, with core levels and field gradients, in VASP, 2 runs (161 atoms): 639 to 1,464 s each on 16 vCPUs (AMD EPYC).", "single points with a core hole in r²SCAN, then LAK, then HSE06, in VASP, 2 runs (161 atoms): 3,648 to 3,708 s each on 16 vCPUs (AMD EPYC, Intel Xeon).", "LAK ground state, with core levels and field gradients, in VASP (161 atoms): 784 s on 16 vCPUs (Intel Xeon).", "HSE06 ground state, with core levels and field gradients, in VASP (161 atoms): 5,214 s on 16 vCPUs (AMD EPYC)."]}